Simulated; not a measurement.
{"formula": "Sr2GaSbO6", "space_group": "I4/m", "property": "doping limits", "method": {"name": "r²SCAN supercells of the charged native defects, at one k-point, corrected for their size, and set against HSE06's band edges", "program": "VASP 6.6.1, with our DFT code for the band edges and the permittivity, and pydefect 0.10.1 for the correction", "known_error": "Where two crystals' limits differed by 0.75 eV or more, the one with the lower value had reached the higher measured carrier density in 26 of 26 p-type pairs, mostly against three oxides, and 36 of 47 n-type ones, and in wide gaps the limits can be too hopeful by 0.7 eV or more."}, "notes": ["The limits are from vacancies of Sr, Ga, Sb and O; interstitial Sr, Ga, Sb and O; the antisites O on Sr, O on Ga, O on Sb, Sr on O, Ga on O, Ga on Sr, Sb on O, Sb on Sr, Sb on Ga, Sr on Ga, Sr on Sb and Ga on Sb. Net charges are in brackets, with any spin. With its electrons paired, each is taken at its usual charges, or, if it has none, at growing charges of both signs, up to one that is too great for it, and beyond 4 only as far as its ions' full charges lead. Unpaired electrons are tried where one of those states has a level for them. A listed state needn't be the defect's stable one anywhere in the gap, and at a high charge may include carriers that the host traps beside it. The supercell has 60 atoms, and its images lie 9.6 Å apart. There, at one mean-value k-point, away from Γ, VASP relaxed 151 defect structures with PBEsol, and then, with r²SCAN, each defect's best at each charge that it held. A relaxation stops, often at its first step in the second functional, once it is predicted to gain under 4 meV more in the first or 8 meV in the second, and that gain is counted. One that runs out of steps may have up to 50 meV left. The size correction (after Kumagai and Oba) uses a static permittivity of 17.3 to 17.6 by axis.", "A limit is the Fermi level at which the first of these native defects costs nothing, and says nothing of whether a dopant dissolves or is shallow.", "The remaining notes are on the crystal's structure and ground state.", "The gap in r²SCAN is typically 20 to 30% too narrow, by our tests."], "caution": "Some of these results are doubtful; see the notes after them.", "values": {"host_band_gap_eV": 3.23, "p_type_limit_above_valence_band_eV": 1.5, "n_type_limit_below_conduction_band_eV": -0.22, "growth_for_these_limits": "the best for each doping"}, "structure": {"cell": {"a": 5.535, "c": 7.961}, "sites": [["Sr", "4d", 0, 0.5, 0.25], ["Ga", "2a", 0, 0, 0], ["Sb", "2b", 0, 0, 0.5], ["O", "4e", 0, 0, 0.2513], ["O", "8h", 0.2151, 0.2847, 0]], "relaxed_in": "r²SCAN", "starting_structure": "a calculated one from the Materials Project"}, "ground_state": {"method": "r²SCAN", "program": "our DFT code", "energy_above_hull_meV_per_atom": 0, "magnetic_order": "none"}, "notes_on_the_results": {"notes": ["Aligned by the mean electrostatic potential, HSE06's valence-band top lies 0.84 eV below r²SCAN's, and its conduction-band bottom 0.22 eV above r²SCAN's, whose gap is 2.18 eV with the supercell's settings. These values leave out spin–orbit coupling, which hardly changes the ground state's gap. The chemical potentials are bounded by the crystal's competing phases, calculated in our DFT code with r²SCAN at 0 K, and by O₂ at 1000 K and 1 bar, with free energies from CODATA and the NIST-JANAF tables. Any lower form of its own formula is ignored.", "p-type limit: 1.50 eV, counted from the valence-band top into the gap. With the Fermi level there, Sb on Ga (2+) costs nothing. This is in the growth that favours p-type doping most, with chemical potentials, counted from the elements at 0 K, of −5.02 eV for Sr, −3.95 eV for Ga, −4.12 eV for Sb and −1.10 eV for O, in equilibrium with O₂ gas at 1000 K and 1 bar, solid Sr₃Ga₄O₉ from the Materials Project and solid Sr₆Sb₂O₁₁ (structure by analogy). The limit depends on how stable solid Sr₆Sb₂O₁₁ really is, for which only a predicted structure was used.", "In that growth, with the Fermi level at the valence-band top, the formation energies, in the order in which the donors would pin it, are −2.99 eV for Sb on Ga (2+), −1.83 eV for the O vacancy (2+), 0.49 eV for Ga on O (5+), 0.44 eV for Sb on Sr (3+), 0.34 eV for Sb on Ga (+, spin 1/2), 1.24 eV for interstitial Ga (3+), 1.67 eV for Sr on O (4+), 0.54 eV for the O vacancy (+, spin 1/2), 2.36 eV for Ga on O (4+, spin 1/2), 3.33 eV for Sb on O (5+), 1.50 eV for Sb on Sr (2+, spin 1/2), 4.00 eV for interstitial Sb (4+, spin 1/2), 3.20 eV for Ga on O (3+), 5.15 eV for Sb on O (4+, spin 1/2), 4.15 eV for Sr on O (3+, spin 1/2), 4.66 eV for interstitial Sb (3+), 2.03 eV for Ga on Sr (+), 4.12 eV for interstitial Sr (2+), 6.65 eV for Sb on O (3+), 2.23 eV for Sb on Sr (+), 6.20 eV for Ga on O (2+, spin 1/2), 6.22 eV for Sr on O (2+), 6.80 eV for O on Sb (2+, spin 1/2), 7.59 eV for O on Ga (2+, spin 1/2), 9.23 eV for Sb on O (2+, spin 1/2), 6.65 eV for O on Ga (+), 7.89 eV for O on Sb (+, spin 1), 8.46 eV for Ga on O (+), 8.81 eV for interstitial Ga (+) and 11.37 eV for Sb on O (+). Where a defect costs more at a greater charge, by these energies it never takes that charge with the Fermi level in the gap. For interstitial Sb (5+) and a lower form of Ga on O (5+) there is only a rough estimate from PBEsol, by which each would pin the Fermi level later. Sb on Ga (2+) has 6 O at 1.96 Å, where Ga had 6 O at 1.98 to 2.00 Å.", "n-type limit: −0.22 eV, counted from the conduction-band bottom into the gap, and so inside the band. Only with the Fermi level there would Ga on Sb (2−) cost nothing. In a gap this wide, the error in that edge leaves it open whether n-type doping is hindered. This is in the growth that favours n-type doping most, with chemical potentials, counted from the elements at 0 K, of −4.07 eV for Sr, −1.69 eV for Ga, −0.23 eV for Sb and −2.44 eV for O, in equilibrium with solid Sr₂Sb₂O₇ from the Materials Project, solid SrGa₂O₄ from the Materials Project and solid Sr₂Sb₂O₅ (structure by analogy). The limit depends on how stable solid Sr₂Sb₂O₅ really is, for which only a predicted structure was used.", "In that growth, with the Fermi level at the conduction-band bottom, the formation energies, in the order in which the acceptors would pin it, are 0.45 eV for Ga on Sb (2−), 2.05 eV for the Ga vacancy (3−), 1.39 eV for the Sr vacancy (2−), 5.01 eV for the Sb vacancy (5−), 5.76 eV for O on Sr (4−), 4.35 eV for Sr on Sb (3−), 6.06 eV for the Sb vacancy (4−, spin 1/2), 9.48 eV for O on Sb (5−), 6.20 eV for O on Sr (3−, spin 1/2), 10.73 eV for O on Ga (5−), 4.37 eV for interstitial O (2−), 9.31 eV for O on Sb (4−, spin 1/2), 7.13 eV for O on Ga (3−), 4.80 eV for the Ga vacancy (2−, spin 1/2), 2.42 eV for Ga on Sb (−, spin 1/2), 5.58 eV for O on Sr (2−), 2.89 eV for Sr on Ga (−), 10.05 eV for O on Sb (3−), 6.75 eV for Sr on Sb (2−, spin 1/2), 3.43 eV for Ga on Sr (−), 7.54 eV for O on Ga (2−, spin 1/2), 11.83 eV for Sb on O (3−), 13.07 eV for Ga on O (3−), 4.88 eV for interstitial O (−, spin 1/2), 10.81 eV for O on Sb (2−, spin 1/2), 11.37 eV for Ga on O (2−, spin 1/2), 7.40 eV for O on Sr (−, spin 1/2), 9.01 eV for O on Ga (−), 9.66 eV for Ga on O (−), 9.70 eV for Sb on O (−) and 12.40 eV for O on Sb (−, spin 1). Where a defect costs more at a greater charge, by these energies it never takes that charge with the Fermi level in the gap. For O on Sb (7−) there is only a rough estimate from PBEsol, by which it would pin the Fermi level later. Ga on Sb (2−) has 6 O at 2.00 Å, where Sb had 6 O at 1.98 Å.", "HSE06 often falls short in a gap this wide. DD-RSH-CAM, a hybrid whose exact exchange follows the crystal's screening in r²SCAN, puts the band edges 4.6 eV apart, by our DFT code and without spin–orbit coupling. In oxides that is often 0.5 eV or more too wide. With its edges in place of HSE06's, the same defects would give a p-type limit of 2.47 eV and an n-type limit of 0.19 eV. In our tests on four oxides and nitrides, published n-type limits lay within about 0.2 eV of DD-RSH-CAM's, and three p-type ones between the two hybrids'.", "O on Sr (2+), O on Sr (+), O on Ga (3+), O on Sb (3+), Sb on O (7+) and Sb on O (6+) are left out, since each doesn't hold that charge here, and takes electrons from the valence band or from distant atoms. Interstitial Ga (2+), O on Ga (4−), Sr on O (2−), Sr on O (−), Ga on Sb (4−), Ga on Sb (3−) and Sb on O (2−) are left out, since each doesn't hold that charge here, and gives electrons to the conduction band or to distant atoms. Whether a defect holds a charge was tested only in PBEsol or r²SCAN, so a state that is left out might be held with the Fermi level between r²SCAN's band edge and HSE06's. The n-type limit lies beyond r²SCAN's own band edge, so such a state could pin the Fermi level sooner. A hole or an electron in a wide orbital that is made of a band's own states is taken to move with that band's edge from r²SCAN to HSE06. The formation energies above include that change, which is 0.43 eV for interstitial Ga (+), 1.68 eV for O on Ga (2+, spin 1/2), 0.84 eV for the Ga vacancy (2−, spin 1/2), 0.43 eV for O on Ga (5−), 0.84 eV for Sr on Sb (2−, spin 1/2) and 0.43 eV for Ga on O (3−)."]}, "run_times": {"this_property": ["Our DFT code, HSE06 single point with band energies (10 atoms, 4×4×4 k-mesh, bands at 2 k-points): 12 s on 16 vCPUs (AMD EPYC).", "Our DFT code, r²SCAN single point with band energies (10 atoms, 6×6×6 k-mesh, bands at 4 k-points): 12 s on 4 vCPUs (Intel Xeon Platinum 8259CL).", "Our DFT code, r²SCAN DFPT Γ-point phonons, permittivity and Born charges with their ground state (10 atoms, 5×5×5 k-mesh, further k-points of its own for the field's response): 45 s on 4 vCPUs (AMD EPYC 9R45).", "pydefect, finite-size charge corrections, 217 runs: 2 to 5 s each on 4 vCPUs, summing to 9.7 min.", "Our DFT code, r²SCAN DFPT permittivity and Born charges with their ground state (10 atoms, 5×5×5 k-mesh, further k-points of its own for the field's response): 16 s on 4 vCPUs (AMD EPYC 9R45).", "Our DFT code, RPA@r²SCAN dielectric matrix at one q-point with its ground state (10 atoms, 4 k-points, 1,095 empty bands, 150 eV screening cutoff): 8 s on 16 vCPUs (AMD EPYC).", "Our DFT code, DD-RSH-CAM single point (10 atoms, 4×4×4 k-mesh): 34 s on 16 vCPUs (Intel Xeon).", "Our DFT code, DD-RSH-CAM's screened stand-in single point with band energies (10 atoms, 4×4×4 k-mesh, bands at 2 k-points): 34 s on 16 vCPUs (AMD EPYC).", "Its runs, timed or not, include those on the perfect crystal, and any on an element, but not those behind its hull of competing phases."]}}